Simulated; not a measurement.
{"formula": "ScTi2Co9", "space_group": "R-3m", "property": "Bader charges", "method": {"name": "r²SCAN, with Bader's analysis of the density", "program": "our DFT code", "known_error": "In our tests on over 100 crystals, our DFT code's and VASP's mean charges of an element differed by 0.01 e in the median, and by about 0.3 e at most, in perchlorates, where our DFT code's match a calculation with all the electrons."}, "notes": ["Sites are numbered by element in the order of the structure's list, and are given only where an element's atoms differ by 0.05 e or more.", "A Bader charge is not an oxidation state: in a salt it's usually smaller, and in an alloy it also counts how the atoms share the space.", "Our own script averages the atoms' charges, and gives any maximum of the density on a bond between two like atoms of a non-metal or metalloid to those atoms.", "Electrons between the atoms, as in an electride, count as an atom's unless the density has a maximum there.", "The remaining notes are on the crystal's structure and ground state.", "r²SCAN puts the magnetic metals Cr, Fe and Co too low in energy beside many of their compounds, so one that has been made can seem unstable, most of all where that element is among its competing phases.", "r²SCAN can give a metal moments that are too large, or that the real one lacks, and can choose the wrong order."], "caution": "The crystal's structure or ground state is in some doubt; see the notes after the results.", "values": {"mean_charges_e": {"Sc": 1.59, "Ti": 1.36, "Co": -0.48}, "charges_of_unlike_sites_e": {"Co1": -0.55, "Co2": -0.35, "Co3": -0.51}, "mean_basin_volumes_Å3": {"Sc": 10.6, "Ti": 10.5, "Co": 13.3}}, "structure": {"cell": {"a": 4.755, "c": 23.146}, "sites": [["Sc", "3a", 0, 0, 0], ["Ti", "6c", 0, 0, 0.1418], ["Co", "3b", 0, 0, 0.5], ["Co", "6c", 0, 0, 0.3352], ["Co", "18h", 0.1633, 0.8367, 0.2478]], "relaxed_in": "r²SCAN", "starting_structure": "a calculated one from the Alexandria database"}, "ground_state": {"method": "r²SCAN", "program": "our DFT code", "energy_above_hull_meV_per_atom": 40, "magnetic_order": "ferrimagnetic"}, "notes_on_the_results": {"notes": ["The remaining notes are on the crystal's structure and ground state.", "In its magnetic order, a distortion strains the crystal by up to 0.9% and shifts atoms by up to 0.01 Å, which is averaged out in the structure that is given."]}, "run_times": {"this_property": ["Our DFT code, r²SCAN single point with Bader charges (12 atoms, 576 k-points, spin-polarised): 99 s on 16 vCPUs (AMD EPYC)."]}}